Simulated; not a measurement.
{"fragment": "CHC(CH)N", "formula": "C3H2N", "face": "CoSi₂(111)", "about": "Part of a network of reactions for the thermal atomic layer deposition of CoSi2 on itself. The slab was cut from the crystal at rev-vdW-DF2's lattice (a = 5.349 Å), and is 10.7 Å thick, with its lowest 50% of atoms held and Si outermost. In rev-vdW-DF2 it had the lowest surface energy of 18 endings of 9 low-index faces that aren't polar, each in its smallest cell, at chemical potentials midway between those of the film's equilibria with its two neighbouring solids. In rev-vdW-DF2's tests of this slab with Cl, CO and an adatom, a finer k-mesh than the energies' moved an energy of adsorption by up to 0.02 eV (1.6%), a wider cell (where the site was the same) by 0.01 eV (1.2%), and more held layers by 0.09 eV (7.5%), where the percentages are of those energies' mean size.", "method": "Plane-wave PAW DFT. rev-vdW-DF2 made the structures and vibrations, from starts that learned potentials proposed, and r²SCAN+rVV10, optB88-vdW and RPBE are single points on those structures. optB88-vdW is close kin to rev-vdW-DF2, so their agreement shows little, and RPBE has no dispersion, so it binds large fragments too weakly. A star marks what is adsorbed. Each fragment is alone in its cell on a clean face, where a film that grows is crowded and rough. Energies are electronic, with no zero-point energy unless they say so. The slab is Co36Si72, with its lowest 54 atoms held, in a cell of 1.12 nm² by 27.5 Å, with a dipole correction. Its k-mesh is 2×2 shifted for structures and 3×3 shifted for energies, which are extrapolated from a Gaussian smearing of 0.2 eV. Each energy had a search for lower electronic states. rev-vdW-DF2's also tested for a magnet, and the other methods have spin only where it found one. Free molecules and solids were relaxed in rev-vdW-DF2 too, in cells and meshes of their own, and each method has one cutoff for them and the slab. Atoms count as bonded within 1.22 times the sum of their covalent radii plus 0.1 Å, and hollows of different stacking aren't told apart. Wavenumbers are with the slab held still, so by the reduced mass the stretch of a bond to one of its atoms is too low, by up to about half where that atom is much the lighter.", "search": "The learned potential PET-MAD relaxed 112 starts, which were made by docking it at random sites. It then tried 64 changes to the lowest. Another learned potential relaxed 144 more starts. DFT relaxed 2 of the proposed structures.", "known_errors": ["Against 9 binding energies of H, O and small molecules on Ru, Rh and Ir, derived from measurements, the mean absolute error was 0.33 eV (29% of the mean size) in rev-vdW-DF2, 0.49 (43%) in r²SCAN+rVV10, 0.33 (29%) in optB88-vdW and 0.29 (25%) in RPBE. In rev-vdW-DF2, all of them were too strong. RPBE's error is mostly that of NH₃ and two alkanes, which it binds too weakly or not at all. In rev-vdW-DF2, 7 differences between them of over 0.2 eV (0.61 on average) were 25% off, and 100% had the right sign. So rev-vdW-DF2 missed our pass mark (0.2 eV and 25%, with differences under 50% off and 85% right in sign). Trends between faces are barely tested. No measured case had a halogen, a precursor or a large ligand, or was on Mo or a compound.", "A random 75 early fragments were searched again, about three times as hard and from another seed. In rev-vdW-DF2 that found a state over 0.1 eV lower (3% of a mean formation energy) in 6 of them, by at most 0.8 eV. The larger ones among them had had about 50 to 65 starts on PET-MAD, where later ones have 112."], "first_starts_that_became_something_else_on_PET-MAD": {"cyclo[C(CH)CHN]*": 18, "cyclo[C(N)CHCH]*": 12, "CHCHCN*": 5, "CHCNCH*": 1}, "formation_energy_eV": {"reaction": "3 CH4(g) + NH3(g) → CHC(CH)N* + 6.5 H2(g)", "rev-vdW-DF2": 4.37, "r²SCAN+rVV10": 4.75, "optB88-vdW": 4.4, "RPBE": 5.72, "range": "1.35 eV, 28% of their mean size (0.38 eV without RPBE)", "signs": "agree"}, "in_rev-vdW-DF2": {"bonded": "C to 1 Co and 1 Si (×2); N to 1 Co and 1 Si", "bonds_to_the_slab_Å": {"C1–Si(s)": [1.85], "C1–Co(s)": [2.15], "C4–Si(s)": [1.85], "C4–Co(s)": [2.16], "N6–Si(s)": [1.77], "N6–Co(s)": [1.99]}, "own_bonds_Å": {"C1–H2": 1.09, "C1–C3": 1.46, "C3–C4": 1.5, "C4–H5": 1.09, "C3–N6": 1.33}, "bader_charge_e": -2.57, "bader_charges_e": {"C1": -0.86, "H2": 0.06, "C3": 0.54, "C4": -0.88, "H5": 0.06, "N6": -1.49}, "work_function_eV": {"clean": 5.15, "with_it": 4.83}, "d_band_centre_of_the_bonded_atoms_when_clean_eV": -1.26, "largest_move_of_a_slab_atom_Å": 0.23, "wavenumbers_cm-1": "261 289 327 414 476 522 646 654 679 710 727 896 1058 1078 1191 1328 3048 3062", "poses_and_their_eV_above_it_on_the_structures_mesh": [["C to 1 Co and 1 Si (×2); N to 1 Co and 1 Si", 0.0], ["C to 1 Co and 1 Si (×2); C to 1 Co and 2 Si; N to 2 Co and 2 Si", 0.92]], "structure_Å": "C1 0.00 0.00 1.28; H2 0.24 0.74 2.05; C3 0.59 -1.33 1.39; C4 2.09 -1.46 1.30; H5 2.64 -1.92 2.13; N6 -0.15 -2.38 1.07; Co(s) 0.67 0.85 -0.58; Si(s) -1.43 -0.09 0.12; Co(s) 2.51 -2.39 -0.60; Si(s) 2.64 -0.11 0.16; Co(s) -1.30 -2.29 -0.56; Si(s) 0.69 -3.54 0.04"}, "run_times": ["a search for a fragment's poses with the learned potential PET-MAD (114 atoms): 558 s on 16 vCPUs (AMD EPYC).", "relaxations with a learned potential, and not DFT (114 atoms): 17 s on one shared H100.", "rev-vdW-DF2 relaxation of a slab, 3 runs (108 to 114 atoms): 32 to 87 s each on 16 vCPUs (AMD EPYC).", "rev-vdW-DF2 single point on a slab, with a search for lower electronic states, 3 runs (108 to 114 atoms): 19 to 332 s each on 16 vCPUs (AMD EPYC).", "r²SCAN+rVV10 single point on a slab, with a search for lower electronic states, 2 runs (108 to 114 atoms): 115 to 150 s each on 16 vCPUs (AMD EPYC).", "optB88-vdW single point on a slab, with a search for lower electronic states, 2 runs (108 to 114 atoms): 45 to 73 s each on 16 vCPUs (AMD EPYC).", "RPBE single point on a slab, with a search for lower electronic states, 2 runs (108 to 114 atoms): 34 to 38 s each on 16 vCPUs (AMD EPYC).", "rev-vdW-DF2 force constants of an adsorbate by finite differences in the DFT code (114 atoms): 671 s on 16 vCPUs (AMD EPYC)."]}